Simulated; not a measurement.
{"film": "amorphous In–Ga–Zn oxide (In:Ga:Zn = 1:3:2)", "defect": "one added H", "method": "Plane-wave PAW DFT in VASP 6.6.1, with the potentials In_d, Ga_d_GW, Zn, O and H, at 450 eV, in a periodic amorphous cell of about 72 metal atoms, made self-consistent at the one k-point (¼, ¼, ¼). Each run begins with a rough one in PBEsol, which in a charged cell gives a BRMIX warning, as it starts from neutral atoms. Every run is a single point at a structure that r²SCAN relaxed in our DFT code, in a cell that a learned potential had quenched. A defect's structure is a minimum from a search about one site. It needn't be the lowest there, nor its charge the stable one. The cell has one defect for about 100 O, and a uniform background cancels any charge. Its O are matched to the perfect film's by the least movement, which also names any vacant site, and a distance from the defect is from the nearest of that site and its H. r²SCAN and LAK are meta-GGAs, and HSE06 is a screened hybrid. A shift is a core electron's binding energy, as XPS sees it, less its element's mean in the perfect cell. An initial-state shift has no hole, and is that of the depth of r²SCAN's 1s level, for the metals too. A shift with the hole comes from the cost in total energy of taking an electron from one atom's O 1s, In 3d, Ga 2p or Zn 2p shell and out of the cell, while the valence electrons relax, without spin, and the atoms and the other core electrons are held. That cost less the 1s level's depth is set against its mean over eight O, or two atoms of that metal, drawn at random from the perfect cell, and the difference is added to the initial-state shift. A defect's cell is aligned with the perfect one on the levels of the half of the atoms that lie furthest from the defect. The atoms described are any hydroxyl's O, the nearest metal to any H on metal and, where electrons are trapped, the nearby metal or pair of metals whose spheres gain most s electrons in r²SCAN. Beside an H, those must also match the metals that hold the electrons in our DFT code. If that leaves no O or no metal, the most changed one is added, which is that within 4 Å whose 1s level the defect moves most, up or down. In, Ga and Zn count as bonded to O within 2.65, 2.35 and 2.5 Å, and to H within 2.45, 2.2 and 2.25, and H to O within 1.3.", "film's_making": "The film is modelled by 8 cubic, periodic and stoichiometric cells of 168 atoms, with no surface and no hydrogen of their own. A learned potential cooled each from a melt, at 10 K/ps from 1,900 to 700 K, at no pressure. r²SCAN relaxed the cells to zero pressure, though a cube keeps a shear stress of about 1 GPa, and aged them: it put a vacancy (neutral, and +2) or a proton at each O, or a hydride beside each metal atom, relaxed, undid that and relaxed again, and kept any form that was over 0.04 eV lower with no O–O or metal–metal bond. A wider search can still find lower ones. A sputtered or ALD film isn't made so, and its structure may differ.", "known_errors": "An initial-state shift can have the wrong sign beside a defect: in our first 450 or so defects, r²SCAN's hole added 0.4 to 1.0 eV at a hydroxyl, and took 0.3 to 1.0 eV from a metal with trapped electrons, 0.2 ± 0.1 from a hydride's metal and 0.1 ± 0.2 from an O beside a vacancy. Beside a charged defect that was alone, with no free carriers, the shifts would be roughly 0.2 eV higher for each positive charge and lower for each negative one, which can be 100% of them, and that isn't added. The few drawn atoms leave the zero of the shifts with a hole unsure by about 0.04 eV, or 8% of a shift of 0.5 eV. In five defects' cells, a cutoff of 600 eV or four k-points moved r²SCAN's shifts by at most 0.01 eV, or 2% of their mean size. Between gases, such shifts were within about 5% of those of PySCF with all electrons, though each metal had only two or three gases. No larger cell was tried, and no second code has repeated a film.", "lab_check": "Against hydroxyls' measured O 1s shifts in eight crystalline hydroxides and oxyhydroxides, r²SCAN's were 14% (0.16 eV) off on average, mostly too small, which passes our bar of 25%. LAK's and HSE06's were 12% off. In amorphous InGaZnO₄, ZnGa₂O₄ and ZnAl₂O₄, seven separations of O 1s from a metal's line, less the same in that metal's own oxide, were 92% (0.23 eV) off in r²SCAN, which misses that bar, though the sources themselves scatter by 0.1 to 0.3 eV. The shifts of metal–metal bonds in GaSe and InSe had the right sign and were 33% too small, but are too few for a test. No shift at a vacancy or a hydride was checked.", "series": "XPS shifts: added H atoms in amorphous In–Ga–Zn oxide (In:Ga:Zn = 1:3:2)", "cell": {"name": "cell 7, site 155", "atoms_with_no_defect": "In12 Ga36 Zn24 O96", "side_Å": 12.93, "film's_density_g/cm³": 5.48}, "charge": "−1", "hydrogen_is": "H on metal", "atoms_within_4_Å_of_the_defect_or_described_below,_by_their_numbers_in_this_cell,_xyz_in_Å": "H 168: 0.00 0.00 0.00; In 11: -0.57 1.02 1.39; Ga 32: -1.89 1.37 -1.35; O 164: 1.96 -1.56 -1.01; Ga 20: 0.33 -2.34 -1.35; O 154: -1.66 -0.74 2.04; O 72: -2.36 -0.41 -1.34; O 141: 1.47 1.52 1.82; O 91: -1.58 2.32 0.14; Zn 65: -2.44 -1.36 0.38; O 110: -0.92 -2.71 -0.02; Zn 50: -0.28 -2.22 1.87; O 138: -0.47 1.59 -2.50; O 79: 1.58 -1.74 1.94; O 147: 2.09 1.69 -1.50; Ga 31: 2.76 1.59 0.21; In 7: 1.91 -0.08 -2.58; O 142: 0.22 -1.48 -2.97; Ga 34: 2.05 -0.10 2.66; O 155: 3.36 -0.01 1.01; Ga 12: 2.88 -1.92 0.57; O 163: -1.17 2.03 3.15; Ga 15: 0.66 3.11 -2.35", "about_this_form": ["This form came from a search for H on metal, which usually isn't the lowest at this charge: in r²SCAN a hydroxyl beside a metal–metal bond is often lower."], "atoms": [{"line": "O 1s of atom 91", "is": "the most changed O within 4 Å", "neighbours_(and_how_many_O_each_metal_has)": "Ga at 1.80 Å (4 O), Zn at 1.99 Å (4 O), In at 2.06 Å (4 O)", "from_the_defect_Å": 2.81, "in_the_perfect_film": "Ga at 1.80 Å (4 O), In at 2.02 Å (4 O), Zn at 2.02 Å (4 O)", "moved_from_there_Å": 0.28, "initial-state_shift_in_r²SCAN_eV": -0.49, "of_which_the_change_from_the_perfect_film_eV": -0.44, "shift_with_the_hole_eV": {"r²SCAN": -0.55, "LAK": -0.54, "HSE06": -0.58}}, {"line": "In 3d of atom 11", "is": "the nearest metal to an H on metal", "neighbours": "O at 2.06, 2.12, 2.15 and 2.17 Å; H at 1.82 Å; nearest metal Zn at 2.95 Å", "from_the_defect_Å": 1.82, "in_the_perfect_film": "O at 2.02, 2.04, 2.05 and 2.08 Å; nearest metal Zn at 2.87 Å", "moved_from_there_Å": 0.39, "initial-state_shift_in_r²SCAN_eV": -0.37, "of_which_the_change_from_the_perfect_film_eV": -0.34, "shift_with_the_hole_eV": {"r²SCAN": -0.56, "LAK": -0.57, "HSE06": -0.6}}], "other_atoms_within_4_Å": {"columns": "the atom (and its neighbours), its distance from the defect in Å, its initial-state shift in r²SCAN, and the change in that from the perfect film, in eV", "rows": ["Ga 32 (4 O) 2.70 -0.28 -0.10", "O 164 (InGa2) 2.70 0.15 -0.11", "Ga 20 (4 O) 2.72 0.47 0.01", "O 154 (InZn3, was InZn2) 2.73 -0.13 -0.22", "O 72 (Ga2Zn) 2.75 0.32 -0.13", "O 141 (InGa2Zn) 2.79 0.35 -0.27", "Zn 65 (4 O) 2.82 0.25 0.02", "O 110 (InGaZn2) 2.86 0.60 0.00", "Zn 50 (4 O) 2.92 0.21 0.06", "O 138 (Ga2Zn) 3.00 -0.18 -0.02", "O 79 (Ga2Zn) 3.05 -0.13 0.02", "O 147 (InGa2) 3.08 -0.03 -0.02", "Ga 31 (5 O) 3.19 0.07 0.00", "In 7 (5 O) 3.21 0.36 0.04", "O 142 (InGa2) 3.33 0.26 0.02", "Ga 34 (5 O) 3.36 0.00 0.00", "O 155 (Ga3Zn) 3.50 -0.26 -0.03", "Ga 12 (5 O) 3.51 -0.06 -0.07", "O 163 (InZn3) 3.93 -0.40 -0.27", "Ga 15 (5 O) 3.95 -0.17 0.02"]}, "initial-state_shifts_in_r²SCAN_of_the_cell's_96_O": {"mean_change_from_the_perfect_film_of_the_12_within_4_Å_eV": -0.12, "greatest_eV": {"here": 0.92, "at_the_same_sites_in_the_perfect_film": 0.91}, "number_over_+0.8_eV": {"here": 1, "at_the_same_sites_in_the_perfect_film": 1}}, "rough_addition_to_the_shifts_beside_the_defect_if_it_were_alone,_with_no_background_or_free_carriers,_as_a_point_charge_in_the_film's_calculated_static_permittivity_eV": -0.23, "mean_seconds_for_one_hole_on_16_vCPUs,_with_the_last_two_starting_from_r²SCAN's_orbitals": {"the start in PBEsol": 275, "r²SCAN": 508, "LAK": 518, "HSE06": 2922}, "run_times": ["r²SCAN ground state, with core levels and field gradients, in VASP, 2 runs (168 to 169 atoms): 750 to 778 s each on 16 vCPUs (AMD EPYC, Intel Xeon).", "single points with a core hole in r²SCAN, then LAK, then HSE06, in VASP, 2 runs (169 atoms): 4,223 to 4,225 s each on 16 vCPUs (AMD EPYC).", "LAK ground state, with core levels and field gradients, in VASP (169 atoms): 842 s on 16 vCPUs (AMD EPYC).", "HSE06 ground state, with core levels and field gradients, in VASP (169 atoms): 3,682 s on 16 vCPUs (AMD EPYC)."]}